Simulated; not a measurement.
{"formula": "Sr4AgIn3", "space_group": "P4/mmm", "property": "electric field gradients and quadrupole couplings", "method": {"name": "r²SCAN", "program": "dft", "known_error": "In our tests on 74 crystals, 83 quadrupole couplings of various elements lay typically 10% from the measured ones, and within 25% four times in five, though small ones can be far off."}, "notes": ["The gradients are for atoms at rest. Vzz is the tensor's principal value of largest size. A coupling is the size of eQVzz/h, for the isotope's tabulated quadrupole moment Q (Stone, IAEA, INDC(NDS)-0833, 2021). A site's number counts its element's sites in the structure's order.", "Spin–orbit coupling is left out, which can move the gradients at and beside In. In our tests it moved some heavy elements' by next to nothing, and Bi's in Bi₂Se₃ by over half."], "caution": "Some of these results are doubtful; see the notes after them.", "structure": {"cell": {"a": 3.99, "c": 16.353}, "sites": [["Sr", "2g", 0, 0, 0.1195], ["Sr", "2g", 0, 0, 0.3741], ["Ag", "1c", 0.5, 0.5, 0], ["In", "1d", 0.5, 0.5, 0.5], ["In", "2h", 0.5, 0.5, 0.2476]], "relaxed_in": "r²SCAN", "starting_structure": "a calculated one from the Alexandria database"}, "values": {"sites": {"Sr1": {"Vzz_1e21_V_per_m2": -0.72, "asymmetry": 0.0, "isotope": "87Sr", "quadrupole_coupling_size_MHz": 5.29, "highest_NQR_line_MHz": 0.882}, "Sr2": {"Vzz_1e21_V_per_m2": null}, "Ag": {"Vzz_1e21_V_per_m2": -1.41, "asymmetry": 0.0}, "In1": {"Vzz_1e21_V_per_m2": 1.05, "asymmetry": 0.0, "Vzz_axis": "along c", "isotope": "115In", "quadrupole_coupling_size_MHz": 19.5, "highest_NQR_line_MHz": 3.25}, "In2": {"Vzz_1e21_V_per_m2": -4.11, "asymmetry": 0.0, "Vzz_axis": "along c", "isotope": "115In", "quadrupole_coupling_size_MHz": 76.7, "highest_NQR_line_MHz": 12.8}}}, "ground_state": {"method": "r²SCAN", "program": "dft", "energy_above_hull_meV_per_atom": 39, "magnetic_order": "none"}, "notes_on_the_results": {"notes": ["In 10²¹ V/m², Vzz comes out as −0.17 (asymmetry 0.00) at Sr2. That isn't given as a value, since it changes much with the k-points.", "At In1, a coarser mesh of k-points changes the gradient by 6%.", "At In2, a coarser mesh of k-points changes the gradient by 8%.", "By Löwdin's projections, In1's p orbital along the axis of Vzz holds 0.69 electrons, and the two across it 0.70 each on average; In2's p orbital along the axis of Vzz holds 0.79 electrons, and the two across it 0.69 each on average. These counts move charge from anions to cations, so they compare only between sites with like neighbours, and to about 0.03 electron. In our tests an imbalance of under 0.2 electron followed the gradient poorly.", "At Sr1 and Ag, a coarser mesh of k-points may change the gradient by up to a quarter, or by 0.04 × 10²¹ V/m² where it is small."]}, "run_times": {"this_property": ["r²SCAN single point with electric field gradients (8 atoms, 1,536 k-points): 21 s on 16 vCPUs (Intel Xeon).", "r²SCAN single point with electric field gradients (8 atoms, 726 k-points): 50 s on 4 vCPUs (Intel Xeon).", "r²SCAN single point (8 atoms, 324 k-points): 39 s on 4 vCPUs (Intel Xeon).", "Together these used 12 vCPU-minutes."]}}